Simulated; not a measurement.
{"series": "the reactions of one bond (at Si208–O248, one of the stack's own Si–O bonds) in a stack of SiO₂ on the polar faces of 4H-SiC (model 4), by the reagent", "what_changes": "the reagent", "about": "These values are gathered from the members' own records, and the series may have further members that aren't given here. A pair of members is compared in the methods that have both. The methods disagree on it if two put it in opposite orders, each by more than any stated margin, and it's otherwise too close to tell if one is within that margin. Signs are counted likewise. A percentage is null where the mean size is within the margin. Agreement between methods doesn't show that they're right.", "quantities": [{"quantity": "the barrier from the start, in eV", "methods_and_checks": ["Plane-wave PAW DFT, with waves that fade out about a cutoff of 510 eV and end at 561, the one k-point (¼, ¼, ¼) and 0.01 eV of Gaussian smearing. A learned potential proposed each route, and r²SCAN and HSE06 each relaxed its ends and its elastic band, unless a member's note says otherwise. The other hybrids are single points on HSE06's path, and the other functionals on r²SCAN's. Each member has its own lowest route, so the partner atoms can differ, as well as what the series changes. A route has a start and an end. Each is this route's own local minimum, with the reactants or the products side by side, and their lowest form can lie well under it. Against 10 measured activation energies of H₂'s reaction with dangling bonds and of the H's loss, with zero-point terms, HSE06 was 0.35 eV off on average (16% of their size). That missed our marks, but beat predicting no change between like cases. The others' mean misses were: HISS 0.36 eV (17%), r²SCAN 0.39 eV (18%). At the Si and Ge of a channel, its barriers counted from H₂ in the gas were on average 0.33 eV too low (21%), and its energies to free an H atom 0.48 eV too high (18%). Some of the measured barriers count from H₂ dissolved in the oxide, which could move that first error by 0.1 eV (6%) either way. Those are all in Si, SiGe, SiC or SiO₂, and no other material's, passivant's or step's energy was checked."], "members": [{"member": "H₂", "note": "The step is Si–O + H₂ → Si–H + H–O.", "HSE06": 2.32, "HISS": 2.46, "r²SCAN": 2.32, "r²SCAN+rVV10": 2.31, "RPBE": 2.36}, {"member": "H₂O", "note": "The step is Si–O + H₂O → Si–OH + H–O.", "HSE06": 1.51, "HISS": 1.61, "r²SCAN": 1.47, "r²SCAN+rVV10": 1.45, "RPBE": 1.6}], "agreement": {"margin": 0.05, "all methods": {"on_each_member's_sign": {"agree": 2, "disagree": 0}, "on_each_pair's_order": {"agree": 1, "disagree": 0}}, "HISS against HSE06": {"on_each_member's_sign": {"agree": 2, "disagree": 0}, "on_each_pair's_order": {"agree": 1, "disagree": 0}, "mean_difference": 0.12, "mean_absolute_difference_as_percent_of_the_mean_size": 6.3, "mean_absolute_difference_in_changes_between_members_as_percent_of_their_mean_size": 4.9}, "r²SCAN against HSE06": {"on_each_member's_sign": {"agree": 2, "disagree": 0}, "on_each_pair's_order": {"agree": 1, "disagree": 0}, "mean_difference": -0.02, "mean_absolute_difference_as_percent_of_the_mean_size": 1.0, "mean_absolute_difference_in_changes_between_members_as_percent_of_their_mean_size": 4.9}, "r²SCAN+rVV10 against HSE06": {"on_each_member's_sign": {"agree": 2, "disagree": 0}, "on_each_pair's_order": {"agree": 1, "disagree": 0}, "mean_difference": -0.035, "mean_absolute_difference_as_percent_of_the_mean_size": 1.8, "mean_absolute_difference_in_changes_between_members_as_percent_of_their_mean_size": 6.2}, "RPBE against HSE06": {"on_each_member's_sign": {"agree": 2, "disagree": 0}, "on_each_pair's_order": {"agree": 1, "disagree": 0}, "mean_difference": 0.065, "mean_absolute_difference_as_percent_of_the_mean_size": 3.4, "mean_absolute_difference_in_changes_between_members_as_percent_of_their_mean_size": 6.2}}}, {"quantity": "the reverse barrier, in eV", "methods_and_checks": ["Plane-wave PAW DFT, with waves that fade out about a cutoff of 510 eV and end at 561, the one k-point (¼, ¼, ¼) and 0.01 eV of Gaussian smearing. A learned potential proposed each route, and r²SCAN and HSE06 each relaxed its ends and its elastic band, unless a member's note says otherwise. The other hybrids are single points on HSE06's path, and the other functionals on r²SCAN's. Each member has its own lowest route, so the partner atoms can differ, as well as what the series changes. A route has a start and an end. Each is this route's own local minimum, with the reactants or the products side by side, and their lowest form can lie well under it. Against 10 measured activation energies of H₂'s reaction with dangling bonds and of the H's loss, with zero-point terms, HSE06 was 0.35 eV off on average (16% of their size). That missed our marks, but beat predicting no change between like cases. The others' mean misses were: HISS 0.36 eV (17%), r²SCAN 0.39 eV (18%). At the Si and Ge of a channel, its barriers counted from H₂ in the gas were on average 0.33 eV too low (21%), and its energies to free an H atom 0.48 eV too high (18%). Some of the measured barriers count from H₂ dissolved in the oxide, which could move that first error by 0.1 eV (6%) either way. Those are all in Si, SiGe, SiC or SiO₂, and no other material's, passivant's or step's energy was checked."], "members": [{"member": "H₂", "note": "The step is Si–O + H₂ → Si–H + H–O.", "HSE06": 0.94, "HISS": 1.04, "r²SCAN": 0.9, "r²SCAN+rVV10": 0.9, "RPBE": 0.87}, {"member": "H₂O", "note": "The step is Si–O + H₂O → Si–OH + H–O.", "HSE06": 0.64, "HISS": 0.74, "r²SCAN": 0.64, "r²SCAN+rVV10": 0.63, "RPBE": 0.51}], "agreement": {"margin": 0.05, "all methods": {"on_each_member's_sign": {"agree": 2, "disagree": 0}, "on_each_pair's_order": {"agree": 1, "disagree": 0}}, "HISS against HSE06": {"on_each_member's_sign": {"agree": 2, "disagree": 0}, "on_each_pair's_order": {"agree": 1, "disagree": 0}, "mean_difference": 0.1, "mean_absolute_difference_as_percent_of_the_mean_size": 12.7, "mean_absolute_difference_in_changes_between_members_as_percent_of_their_mean_size": 0.0}, "r²SCAN against HSE06": {"on_each_member's_sign": {"agree": 2, "disagree": 0}, "on_each_pair's_order": {"agree": 1, "disagree": 0}, "mean_difference": -0.02, "mean_absolute_difference_as_percent_of_the_mean_size": 2.5, "mean_absolute_difference_in_changes_between_members_as_percent_of_their_mean_size": 13.3}, "r²SCAN+rVV10 against HSE06": {"on_each_member's_sign": {"agree": 2, "disagree": 0}, "on_each_pair's_order": {"agree": 1, "disagree": 0}, "mean_difference": -0.025, "mean_absolute_difference_as_percent_of_the_mean_size": 3.2, "mean_absolute_difference_in_changes_between_members_as_percent_of_their_mean_size": 10.0}, "RPBE against HSE06": {"on_each_member's_sign": {"agree": 2, "disagree": 0}, "on_each_pair's_order": {"agree": 1, "disagree": 0}, "mean_difference": -0.1, "mean_absolute_difference_as_percent_of_the_mean_size": 12.7, "mean_absolute_difference_in_changes_between_members_as_percent_of_their_mean_size": 20.0}}}, {"quantity": "the reaction energy, in eV", "methods_and_checks": ["Plane-wave PAW DFT, with waves that fade out about a cutoff of 510 eV and end at 561, the one k-point (¼, ¼, ¼) and 0.01 eV of Gaussian smearing. A learned potential proposed each route, and r²SCAN and HSE06 each relaxed its ends and its elastic band, unless a member's note says otherwise. The other hybrids are single points on HSE06's path, and the other functionals on r²SCAN's. Each member has its own lowest route, so the partner atoms can differ, as well as what the series changes. A route has a start and an end. Each is this route's own local minimum, with the reactants or the products side by side, and their lowest form can lie well under it. Against 10 measured activation energies of H₂'s reaction with dangling bonds and of the H's loss, with zero-point terms, HSE06 was 0.35 eV off on average (16% of their size). That missed our marks, but beat predicting no change between like cases. The others' mean misses were: HISS 0.36 eV (17%), r²SCAN 0.39 eV (18%). At the Si and Ge of a channel, its barriers counted from H₂ in the gas were on average 0.33 eV too low (21%), and its energies to free an H atom 0.48 eV too high (18%). Some of the measured barriers count from H₂ dissolved in the oxide, which could move that first error by 0.1 eV (6%) either way. Those are all in Si, SiGe, SiC or SiO₂, and no other material's, passivant's or step's energy was checked."], "members": [{"member": "H₂", "note": "The step is Si–O + H₂ → Si–H + H–O.", "HSE06": 1.38, "HISS": 1.41, "r²SCAN": 1.42, "r²SCAN+rVV10": 1.41, "RPBE": 1.48}, {"member": "H₂O", "note": "The step is Si–O + H₂O → Si–OH + H–O.", "HSE06": 0.88, "HISS": 0.87, "r²SCAN": 0.83, "r²SCAN+rVV10": 0.81, "RPBE": 1.09}], "agreement": {"margin": 0.05, "all methods": {"on_each_member's_sign": {"agree": 2, "disagree": 0}, "on_each_pair's_order": {"agree": 1, "disagree": 0}}, "HISS against HSE06": {"on_each_member's_sign": {"agree": 2, "disagree": 0}, "on_each_pair's_order": {"agree": 1, "disagree": 0}, "mean_difference": 0.01, "mean_absolute_difference_as_percent_of_the_mean_size": 1.8, "mean_absolute_difference_in_changes_between_members_as_percent_of_their_mean_size": 8.0}, "r²SCAN against HSE06": {"on_each_member's_sign": {"agree": 2, "disagree": 0}, "on_each_pair's_order": {"agree": 1, "disagree": 0}, "mean_difference": -0.005, "mean_absolute_difference_as_percent_of_the_mean_size": 4.0, "mean_absolute_difference_in_changes_between_members_as_percent_of_their_mean_size": 18.0}, "r²SCAN+rVV10 against HSE06": {"on_each_member's_sign": {"agree": 2, "disagree": 0}, "on_each_pair's_order": {"agree": 1, "disagree": 0}, "mean_difference": -0.02, "mean_absolute_difference_as_percent_of_the_mean_size": 4.4, "mean_absolute_difference_in_changes_between_members_as_percent_of_their_mean_size": 20.0}, "RPBE against HSE06": {"on_each_member's_sign": {"agree": 2, "disagree": 0}, "on_each_pair's_order": {"agree": 1, "disagree": 0}, "mean_difference": 0.155, "mean_absolute_difference_as_percent_of_the_mean_size": 13.7, "mean_absolute_difference_in_changes_between_members_as_percent_of_their_mean_size": 22.0}}}, {"quantity": "the top's height over the separated reactants, with the site neutral, any molecule in the gas and any carrier at the band edge of 4H-SiC, in eV", "methods_and_checks": ["Plane-wave PAW DFT, with waves that fade out about a cutoff of 510 eV and end at 561, the one k-point (¼, ¼, ¼) and 0.01 eV of Gaussian smearing. A learned potential proposed each route, and r²SCAN and HSE06 each relaxed its ends and its elastic band, unless a member's note says otherwise. The other hybrids are single points on HSE06's path, and the other functionals on r²SCAN's. Each member has its own lowest route, so the partner atoms can differ, as well as what the series changes. A route has a start and an end. Each is this route's own local minimum, with the reactants or the products side by side, and their lowest form can lie well under it. Against 10 measured activation energies of H₂'s reaction with dangling bonds and of the H's loss, with zero-point terms, HSE06 was 0.35 eV off on average (16% of their size). That missed our marks, but beat predicting no change between like cases. The others' mean misses were: HISS 0.36 eV (17%), r²SCAN 0.39 eV (18%). At the Si and Ge of a channel, its barriers counted from H₂ in the gas were on average 0.33 eV too low (21%), and its energies to free an H atom 0.48 eV too high (18%). Some of the measured barriers count from H₂ dissolved in the oxide, which could move that first error by 0.1 eV (6%) either way. Those are all in Si, SiGe, SiC or SiO₂, and no other material's, passivant's or step's energy was checked."], "members": [{"member": "H₂", "note": "The step is Si–O + H₂ → Si–H + H–O.", "HSE06": 2.37, "HISS": 2.49, "r²SCAN": 2.31, "r²SCAN+rVV10": 2.2, "RPBE": 2.55}, {"member": "H₂O", "note": "The step is Si–O + H₂O → Si–OH + H–O.", "HSE06": 1.5, "HISS": 1.54, "r²SCAN": 1.25, "r²SCAN+rVV10": 1.02, "RPBE": 1.91}], "agreement": {"margin": 0.05, "all methods": {"on_each_member's_sign": {"agree": 2, "disagree": 0}, "on_each_pair's_order": {"agree": 1, "disagree": 0}}, "HISS against HSE06": {"on_each_member's_sign": {"agree": 2, "disagree": 0}, "on_each_pair's_order": {"agree": 1, "disagree": 0}, "mean_difference": 0.08, "mean_absolute_difference_as_percent_of_the_mean_size": 4.1, "mean_absolute_difference_in_changes_between_members_as_percent_of_their_mean_size": 9.2}, "r²SCAN against HSE06": {"on_each_member's_sign": {"agree": 2, "disagree": 0}, "on_each_pair's_order": {"agree": 1, "disagree": 0}, "mean_difference": -0.155, "mean_absolute_difference_as_percent_of_the_mean_size": 8.0, "mean_absolute_difference_in_changes_between_members_as_percent_of_their_mean_size": 21.8}, "r²SCAN+rVV10 against HSE06": {"on_each_member's_sign": {"agree": 2, "disagree": 0}, "on_each_pair's_order": {"agree": 1, "disagree": 0}, "mean_difference": -0.325, "mean_absolute_difference_as_percent_of_the_mean_size": 16.8, "mean_absolute_difference_in_changes_between_members_as_percent_of_their_mean_size": 35.6}, "RPBE against HSE06": {"on_each_member's_sign": {"agree": 2, "disagree": 0}, "on_each_pair's_order": {"agree": 1, "disagree": 0}, "mean_difference": 0.295, "mean_absolute_difference_as_percent_of_the_mean_size": 15.2, "mean_absolute_difference_in_changes_between_members_as_percent_of_their_mean_size": 26.4}}}]}